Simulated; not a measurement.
{"formula": "LaAgSeS", "space_group": "R-3m", "property": "refractive index and optical absorption", "method": {"name": "r²SCAN+rVV10 by independent particles, moved to HSE06's gap, without excitons, local fields, phonons or spin–orbit coupling", "program": "dft", "known_error": "In our tests on 54 crystals with direct gaps over 1.2 eV, it missed the refractive index measured below the gap by 3% on average, while Abbe numbers were about a quarter too high, and absorption near the edge was often only half the measured."}, "notes": ["r²SCAN+rVV10 misplaces the f levels of La, so the transitions from or to them are unreliable.", "The onsets share the error of HSE06's gap. In our tests on 80 compounds of Cu or Ag, HSE06 missed the measured gap by 0.35 eV on average, and was usually too narrow.", "The remaining notes are on the crystal's structure and ground state.", "r²SCAN+rVV10 puts Cu's and Ag's filled d levels too high, so such a compound's gap is typically 0.6 to 1.1 eV too narrow, and can close."], "values": {"refractive_index_at_long_wavelengths": 2.65, "electronic_permittivity": 7.0, "refractive_index_at_589_nm": 2.89, "refractive_index_at_589_nm_by_polarisation": {"across c": 2.91, "along c": 2.85}, "birefringence_at_long_wavelengths": 0.038, "birefringence_at_589_nm": 0.06, "abbe_number": null, "onset_of_direct_absorption_at_1_per_μm_eV": 2.65, "onset_above_band_gap_eV": 0.07, "onset_of_direct_absorption_at_10_per_μm_eV": 3.11, "direct_absorption_at_589_nm_per_μm": 0, "efficiency_of_an_ideal_solar_cell_0.5_μm_thick_by_direct_absorption_percent": 9.4}, "structure": {"cell": {"a": 4.573, "c": 33.375}, "sites": [["Ag", "6c", 0, 0, 0.1937], ["La", "6c", 0, 0, 0.3908], ["Se", "6c", 0, 0, 0.1124], ["S", "6c", 0, 0, 0.3025]], "relaxed_in": "r²SCAN+rVV10", "starting_structure": "a calculated one from the Alexandria database"}, "ground_state": {"method": "r²SCAN+rVV10", "program": "dft", "energy_above_hull_meV_per_atom": 41, "magnetic_order": "none"}, "notes_on_the_results": {"notes": ["Every transition is moved up by 0.53 eV, which makes the least direct gap 2.63 eV, as in HSE06. The band gap in HSE06 is 2.57 eV, and without phonons nothing is absorbed between the two.", "The transition across r²SCAN+rVV10's least direct gap, at Γ, is allowed: its Kane energy 2|p|²/m is 3.08 eV, as a mean over polarisations (4.6 across c and 0.00 along c). That is summed over the 2 transitions within about 0.03 eV of the lowest.", "The polarisations' onsets lie close together: their spread, from where one reaches 1 per μm to where all do, is 0.04 eV.", "Up to 10 eV, the mean ε₂, smoothed, has peaks of 10 at 4.2 eV and 9.6 at 6.6 eV.", "The mean index rises by 0.2760 from 656 to 486 nm, for an Abbe number of 6.8, which doesn't count, since the crystal absorbs at or near those wavelengths.", "Sunlight (AM1.5G) offers 5.4 mA/cm² above the band gap of 2.57 eV, of which a film 500 nm thick on a mirror, with no reflection at its front, absorbs 4.5 by direct transitions. With only the radiative loss of a perfect absorber with that gap, a film's efficiency would be 9.4%."]}, "run_times": {"this_property": ["HSE06 single point with band energies (8 atoms, 50 k-points, bands at 3 k-points): 22 s on 16 vCPUs (AMD EPYC).", "r²SCAN+rVV10 single point with independent-particle optics, 2 runs (8 atoms, 100 k-points): 18 s (1 k-point for the optics, 39 empty bands) and 2.8 min (62 empty bands) on 4 vCPUs (AMD EPYC).", "Together these used 18 vCPU-minutes."]}}